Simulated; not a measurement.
{"stack_from_the_bottom_up": "Cu(001) | Al-terminated NiAl(001)", "subject": "The electrical resistance and the adhesion of a clean, sharp join of two conductors, as at the floor of a via in a chip's wiring.", "series": ["Sharp joins of Cu and NiAl (what changes is their faces or their orientation, and with those the strains of the match)", "Sharp joins with Cu(001) (what changes is the other conductor, and with it the match of the lattices)", "Sharp joins with Al-terminated NiAl(001) (what changes is the other conductor, and with it the match of the lattices)"], "method": {"structure": "Plane-wave PAW r²SCAN in our DFT code, at 0 K, with a smooth cutoff centred on 480 eV and no spin–orbit coupling. The slab has 63 atoms and 32 Å², with vacuum beyond it and a dipole correction. Its crystals share one plane lattice, at which each bulk was relaxed along the normal. Each lead's outer planes keep that bulk's spacing, and the upper ones move as one block. The rest was relaxed with 24 k-points in the plane and 0.2 eV of Gaussian smearing, without spin.", "search": "The learned potentials PET-MAD-XS and PET-MAD proposed forms, in 360 relaxations and short anneals. Those varied each crystal's translation and twin, and the number of each lead's atoms at its face (by whole formula units), which come from or go to its bulk. 2 of 2 independent searches ended within 0.01 J/m² of PET-MAD's lowest. r²SCAN relaxed 4 forms, and the lowest that kept both leads' crystals whole is given. The faces, their terminations and orientation, and the repeat were chosen, and not searched. The interfaces were kept sharp, so mixing and reaction weren't tried.", "resistance": "Landauer transmission at zero bias between two semi-infinite perfect crystals, from plane-wave PAW DFT in our DFT code, in r²SCAN, PBEsol and LAK (the meta-GGA of Lebeda, Aschebrock and Kümmel), all on one structure. The junction's potential comes from a slab of 116 atoms, with about 15 Å or more of each crystal, k-points that span 38 Å or more, a Gaussian smearing of 0.1 eV and no search for lower electronic states. Each crystal's potential comes from a bulk run of its own. The plane waves fade out smoothly around 480 eV in r²SCAN, 360 eV in PBEsol and 570 eV in LAK. The conductance per area, G, is averaged over the electrons' energies at 300 K, with the atoms at rest, and is summed over 130 inequivalent k-points in r²SCAN, on a fixed mesh of 16×16. With G₁ and G₂ the perfect crystals' ballistic conductances, the specific resistance is 1/G − (1/G₁ + 1/G₂)/2, a formula that takes the arriving electrons' directions to be randomised. 1 fΩ m² is 10⁻¹⁵ Ω m².", "adhesion": "The work of adhesion parts two materials. A bare lead is left with a perfect, pure face, for which any atoms come from or go to its bulk. Each half keeps the stack's plane lattice, and was shaken and relaxed by r²SCAN, with no search for reconstructions. The energies are single points with 56 k-points and 0.15 eV of smearing, extrapolated to none, each with a search for lower electronic states, which tries other magnetic orders in r²SCAN only. PBEsol and RPBE use r²SCAN's structures, scaled evenly to their own mean volume of the two leads."}, "checks_and_errors": {"resistance": "This method missed its lab check. On sharp joins of 27 pairs of elemental metals, the main method differed from the resistances measured in cold, mostly sputtered multilayers by a factor of 1.8 on average, with 16 too high, and several off by over threefold. A magnet counted by a quarter of the sum of its two spins' resistances. Without the 4 pairs that mix most in those samples the mean factor was 1.6. Where two pairs' measurements differ by over 75%, it ordered them rightly 83% of the time. Through a layer of h-BN it was many orders of magnitude under the one measurement, whose transferred sheet may not have been in clean contact. We found no usable measurement for a conducting liner, a residue or a compound's join. As a second code, SIESTA with TBtrans repeated 88 of our smaller junctions in PBEsol, on the same structures and by the same formula. Of those, 53 had a liner or residue, and 81 were drawn at random. It gave no result on 2 more. It hadn't finished 2 more. Our DFT code's whole resistance differed from SIESTA's by a median 1.9%, and by at most 17%.", "adhesion": "Works of adhesion missed our lab check, on 12 similar pairs, nearly all with Cu. Clean cells at 0 K differed from the measurements, most of which were made hot, by 99% of their size on average (10 too high).", "our_tests_of_these_stacks": "In 12 stacks, longer leads with refined k-points moved the resistance by under 4%, but by 9% through graphene. In eight, denser k-points moved the work by under 1%. Relaxing 4 Å more of each lead moved the work by up to 3%, and the resistance by up to 4% in six joins and by 5, 9 and 21% through three crystalline films. In 12 joins drawn at random, a search of twice the effort from another seed found a form over 0.01 J/m² lower once, by 0.02 J/m². Another orientation can change both values far more. ", "limits": "A real join is often rough, mixed or contaminated. A small repeat has no widely spaced misfit dislocations, and fixes the crystals' orientation and strain."}, "layers_in_r²SCAN": {"lower Cu": {"crystal": "fcc", "surface_cells": 5, "principal_strains_in_the_plane_percent": [0.7, 0.7], "strain_along_the_normal_percent": -0.9}, "upper NiAl": {"crystal": "CsCl type", "surface_cells": 4, "principal_strains_in_the_plane_percent": [-0.6, -0.6], "strain_along_the_normal_percent": 0.9, "least_angle_between_its_closest_rows_and_those_of_the_crystal_below_deg": 27}, "atoms_added_to_the_lower_and_the_upper_lead's_perfect_face": [0, 0]}, "resistance": {"by_method": {"r²SCAN": {"specific_resistance_fOhm_m2": 0.616, "conductance_per_fOhm_m2": 0.6351, "perfect_crystal's_ballistic_conductance_per_fOhm_m2": {"lower Cu": 1.1, "upper NiAl": 0.992}, "percent_of_channels_reflected": {"lower Cu": 42.2, "upper NiAl": 36.0}, "percent_that_must_reflect_for_want_of_a_channel_at_the_same_wavevector_of_this_cell": {"lower Cu": 18.0, "upper NiAl": 9.0}, "change_in_the_resistance_on_every_other_k_point_percent": 5.4}, "PBEsol": {"specific_resistance_fOhm_m2": 0.586, "conductance_per_fOhm_m2": 0.6494, "perfect_crystal's_ballistic_conductance_per_fOhm_m2": {"lower Cu": 1.1, "upper NiAl": 0.998}, "percent_of_channels_reflected": {"lower Cu": 41.2, "upper NiAl": 34.9}, "percent_that_must_reflect_for_want_of_a_channel_at_the_same_wavevector_of_this_cell": {"lower Cu": 18.0, "upper NiAl": 10.0}, "change_in_the_resistance_on_every_other_k_point_percent": 4.3}, "LAK": {"specific_resistance_fOhm_m2": 0.64, "conductance_per_fOhm_m2": 0.624, "perfect_crystal's_ballistic_conductance_per_fOhm_m2": {"lower Cu": 1.1, "upper NiAl": 0.987}, "percent_of_channels_reflected": {"lower Cu": 43.1, "upper NiAl": 36.8}, "percent_that_must_reflect_for_want_of_a_channel_at_the_same_wavevector_of_this_cell": {"lower Cu": 19.0, "upper NiAl": 10.0}, "change_in_the_resistance_on_every_other_k_point_percent": 6.0}}, "range_across_methods_as_percent_of_their_mean": 8.8, "what_it_adds_to_a_via_of_10_by_10_nm_in_r²SCAN_ohm": 6.16, "specific_resistance_if_the_join_scattered_every_electron_at_random_from_r²SCAN's_leads_fOhm_m2": 0.959}, "adhesion": {"lower Cu | upper NiAl": {"work_of_adhesion_J_m2": {"r²SCAN": 2.87, "PBEsol": 3.03, "RPBE": 2.29}, "work_functions_of_the_parted_faces_in_r²SCAN_eV": {"lower half": 4.54, "upper half": 4.14}}}, "bonds_and_charges_in_r²SCAN": {"lower Cu | upper NiAl": {"spacing_of_the_two_first_layers_A": 2.06, "their_ranges_of_heights_A": [0.35, 0.0], "pairs_of_the_two_materials": {"Cu-Al": {"shortest_A": 2.4, "within_3.04_A": {"per_nm2": 37.1, "mean_A": 2.63}}, "Cu-Ni": {"shortest_A": 3.21}}, "atoms_at_the_interface": {"lower Cu": {"Cu": {"atoms": 5, "mean_bader_charge_e": -0.39, "mean_hirshfeld_moment_muB": 0.0}}, "upper NiAl": {"Al": {"atoms": 4, "mean_bader_charge_e": 1.6, "mean_hirshfeld_moment_muB": 0.0}}}}, "the leads' deeper relaxed planes": {"lower Cu": {"Cu": {"atoms": 15, "mean_bader_charge_e": 0.0, "mean_hirshfeld_moment_muB": 0.0}}, "upper NiAl": {"Ni": {"atoms": 8, "mean_bader_charge_e": -2.0, "mean_hirshfeld_moment_muB": 0.0}, "Al": {"atoms": 4, "mean_bader_charge_e": 1.96, "mean_hirshfeld_moment_muB": 0.0}}}, "net_bader_charge_e_per_nm2": {"lower Cu": -6.2, "upper NiAl": 6.2}}, "structure": {"about": "The relaxed slab. Its first 15 atoms and its next 12 are perfect crystal, which the lower and the upper lead continue.", "cell_A": [[5.6906, 0.0, 0.0], [0.0, 5.6906, 0.0], [0.0, 0.0, 35.0]], "atoms_A": [["Cu", 2.845, 2.845, 10.042], ["Cu", 3.983, 5.122, 10.042], ["Cu", 5.122, 1.707, 10.042], ["Cu", 0.569, 3.983, 10.042], ["Cu", 1.707, 0.569, 10.042], ["Cu", 1.138, 2.276, 8.271], ["Cu", 2.276, 4.552, 8.271], ["Cu", 3.414, 1.138, 8.271], ["Cu", 4.552, 3.414, 8.271], ["Cu", 0.0, 0.0, 8.271], ["Cu", 5.122, 1.707, 6.5], ["Cu", 0.569, 3.983, 6.5], ["Cu", 1.707, 0.569, 6.5], ["Cu", 2.845, 2.845, 6.5], ["Cu", 3.983, 5.122, 6.5], ["Al", 3.134, 4.836, 25.018], ["Al", 0.289, 4.836, 25.018], ["Al", 3.134, 1.991, 25.018], ["Al", 0.289, 1.991, 25.018], ["Ni", 1.712, 0.568, 26.462], ["Ni", 4.557, 0.568, 26.462], ["Ni", 1.712, 3.414, 26.462], ["Ni", 4.557, 3.414, 26.462], ["Al", 3.134, 4.836, 27.906], ["Al", 0.289, 4.836, 27.906], ["Al", 3.134, 1.991, 27.906], ["Al", 0.289, 1.991, 27.906], ["Cu", 4.062, 5.13, 17.078], ["Cu", 5.046, 1.7, 17.079], ["Cu", 0.58, 3.908, 17.078], ["Cu", 1.709, 0.569, 17.424], ["Cu", 2.836, 2.922, 17.079], ["Cu", 2.281, 4.594, 15.357], ["Cu", 3.376, 1.143, 15.357], ["Cu", 4.553, 3.415, 15.298], ["Cu", 0.041, -0.003, 15.356], ["Cu", 1.136, 2.236, 15.358], ["Cu", 0.583, 3.977, 13.58], ["Cu", 1.708, 0.57, 13.562], ["Cu", 2.833, 2.853, 13.58], ["Cu", 3.991, 5.135, 13.58], ["Cu", 5.115, 1.695, 13.58], ["Cu", 4.553, 3.415, 11.82], ["Cu", 0.001, 5.684, 11.808], ["Cu", 1.132, 2.276, 11.808], ["Cu", 2.283, 4.554, 11.808], ["Cu", 3.414, 1.145, 11.808], ["Al", 3.03, 4.735, 19.211], ["Al", 0.187, 4.939, 19.211], ["Al", 3.237, 1.888, 19.211], ["Al", 0.393, 2.093, 19.21], ["Ni", 1.711, 0.569, 20.636], ["Ni", 4.557, 0.569, 20.719], ["Ni", 1.712, 3.414, 20.72], ["Ni", 4.557, 3.414, 20.699], ["Al", 3.13, 4.843, 22.119], ["Al", 0.296, 4.841, 22.119], ["Al", 3.128, 1.987, 22.119], ["Al", 0.294, 1.985, 22.119], ["Ni", 1.712, 0.569, 23.562], ["Ni", 4.557, 0.568, 23.551], ["Ni", 1.712, 3.414, 23.552], ["Ni", 4.557, 3.414, 23.547]]}, "run_times": ["r²SCAN relaxation of a bulk crystal, in our DFT code, 2 runs (1 to 2 atoms): 6 s each on 8 vCPUs (AMD EPYC).", "r²SCAN relaxation of the bulk crystals on their common plane lattice, in our DFT code (1 atoms): 22 s on 8 vCPUs (AMD EPYC).", "search for the stack's forms with the learned potentials PET-MAD-XS and PET-MAD, 2 runs (63 atoms): 233 to 438 s each on 16 vCPUs (AMD EPYC).", "r²SCAN relaxation of the stack, in our DFT code, 4 runs (62 to 63 atoms): 11 to 17 s each on one H200.", "r²SCAN single point of a strained bulk crystal, in our DFT code (1 atoms): 25 s on 8 vCPUs (AMD EPYC).", "r²SCAN single point, in our DFT code (63 atoms): 80 s on one H200.", "r²SCAN relaxation of one of the parted halves, in our DFT code, 2 runs (28 to 35 atoms): 21 to 31 s each on 16 vCPUs (AMD EPYC).", "r²SCAN single point, in our DFT code, 2 runs (28 to 35 atoms): 305 to 767 s each on 16 vCPUs (AMD EPYC).", "PBEsol relaxation of a bulk crystal, in our DFT code, 2 runs (1 to 2 atoms): 5 s each on 16 vCPUs (AMD EPYC).", "PBEsol single point, in our DFT code, 2 runs (28 to 35 atoms): 98 to 125 s each on 16 vCPUs (AMD EPYC).", "RPBE relaxation of a bulk crystal, in our DFT code, 2 runs (1 to 2 atoms): 5 to 6 s each on 16 vCPUs (AMD EPYC).", "RPBE single point, in our DFT code, 2 runs (28 to 35 atoms): 92 to 136 s each on 16 vCPUs (AMD EPYC).", "PBEsol single point, in our DFT code (63 atoms): 22 s on one H200.", "RPBE single point, in our DFT code (63 atoms): 40 s on one H200.", "r²SCAN transmission in our DFT code (116 atoms): 42 s on one H200.", "PBEsol transmission in our DFT code (116 atoms): 32 s on one H200.", "LAK transmission in our DFT code (116 atoms): 48 s on one H200."]}